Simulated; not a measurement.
{"formula": "Hg2(HF2)F3", "space_group": "Cmcm", "property": "Bader charges", "method": {"name": "r²SCAN, with Bader's analysis of the density", "program": "our DFT code", "known_error": "In our tests on over 100 crystals, our DFT code's and VASP's mean charges of an element differed by 0.01 e in the median, and by about 0.3 e at most, in perchlorates, where our DFT code's match a calculation with all the electrons."}, "notes": ["Sites are numbered by element in the order of the structure's list, and are given only where an element's atoms differ by 0.05 e or more.", "A Bader charge is not an oxidation state: in a salt it's usually smaller, and in an alloy it also counts how the atoms share the space.", "Our own script averages the atoms' charges, and gives any maximum of the density on a bond between two like atoms of a non-metal or metalloid to those atoms.", "The values leave out spin–orbit coupling.", "The remaining notes are on the crystal's structure and ground state.", "The gap of a halide in r²SCAN is typically 25 to 35% too narrow, by our tests.", "With spin–orbit coupling a gap in r²SCAN is usually too narrow, so it needn't be nearer the real one than the gap without."], "values": {"mean_charges_e": {"Hg": 1.37, "H": 0.74, "F": -0.7}, "charges_of_unlike_sites_e": {"F1": -0.67, "F2": -0.73, "F3": -0.68}, "mean_basin_volumes_Å3": {"Hg": 19.5, "H": 0.9, "F": 16.2}}, "structure": {"cell": {"a": 4.367, "b": 13.132, "c": 9.999}, "sites": [["Hg", "8f", 0, 0.1444, 0.0408], ["H", "4c", 0, 0.9668, 0.25], ["F", "4c", 0, 0.1909, 0.25], ["F", "8f", 0, 0.0293, 0.6363], ["F", "8f", 0, 0.3256, 0.5026]], "relaxed_in": "r²SCAN", "starting_structure": "a calculated one from the Alexandria database"}, "ground_state": {"method": "r²SCAN", "program": "our DFT code", "energy_above_hull_meV_per_atom": 101, "magnetic_order": "none"}, "notes_on_the_results": {"notes": ["The basins leave out 16% of the cell, where the density is under 0.001 electrons per bohr³."]}, "run_times": {"this_property": ["Our DFT code, r²SCAN single point with Bader charges (16 atoms, 144 k-points): 39 s on 4 vCPUs (Intel Xeon)."]}}